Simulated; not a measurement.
{"formula": "BaHo2CuO5", "space_group": "Pnma", "property": "relaxed structure and ground state", "method": {"name": "revPBE+D3", "program": "our DFT code", "in_general": "The crystal is relaxed with density functional theory in our DFT code, a plane-wave PAW code, using revPBE+D3, with spin. That is revPBE, a GGA functional, with the D3(BJ) correction for dispersion forces. DFT starts from a learned potential's guess (PET-MAD or PET-OMat) where that lies near the starting structure, and from the starting structure too where the guess goes far. A few collinear magnetic orders are tried wherever a moment survives, and the relaxation keeps the starting symmetry unless such an order lowers it. All this is at 0 K, for perfectly ordered crystals, without zero-point energy, spin–orbit coupling or a Hubbard U.", "caveats": ["Holding 4f in the core can leave false steps in formation energy against La and Lu, which keep it in the valence. We haven't measured them in revPBE+D3. A frozen 4f shell overstates the lanthanides' contraction. In our r²SCAN tests against measured cells, insulators' volumes were typically 2% too large with Pr or Nd and 1 to 2% too small with Dy to Tm, against 0.5% too large with Y, La or Lu.", "Our PAW files hold the 4f electrons of Ho in the core, as those of a trivalent ion, so its 4f moments and levels are left out unless a method treats that shell by name."]}, "notes": ["Ho is calculated as trivalent, with its 4f electrons held in the core, so their moment and levels are left out. Its PAW file is pslibrary's, regenerated by Quantum ESPRESSO 7.5's atomic code with an added f projector that was set by agreement with VASP.", "Holding 4f in the core can leave false steps in formation energy against La and Lu, which keep it in the valence. We haven't measured them in revPBE+D3. A frozen 4f shell overstates the lanthanides' contraction. In our r²SCAN tests against measured cells, insulators' volumes were typically 2% too large with Pr or Nd and 1 to 2% too small with Dy to Tm, against 0.5% too large with Y, La or Lu."], "values": {"volume_Å3_per_atom": 13.53, "density_g_per_cm3": 8.33, "formation_energy_eV_per_atom": -2.709, "band_gap_eV": 0.88, "least_direct_gap_eV": 0.88, "magnetic_order_without_4f_moments": "antiferromagnetic", "net_spin_moment_without_4f_moments_μB_per_formula_unit": 0.0, "largest_atomic_spin_moment_without_4f_moments_μB": 0.55}, "structure": {"cell": {"a": 12.119, "b": 5.646, "c": 7.12}, "sites": [["Ba", "4c", 0.0948, 0.25, 0.0704], ["Ho", "4c", 0.2122, 0.25, 0.6153], ["Ho", "4c", 0.4259, 0.25, 0.8973], ["Cu", "4c", 0.3388, 0.25, 0.2831], ["O", "4c", 0.4005, 0.25, 0.5824], ["O", "8d", 0.0669, 0.5053, 0.6639], ["O", "8d", 0.2269, 0.003, 0.3569]], "relaxed_in": "revPBE+D3", "starting_structure": "a measured one from the Crystallography Open Database", "before_relaxation": {"space_group": "Pnma", "cell": {"a": 12.182, "b": 5.663, "c": 7.134}, "sites": [["Ba", "4c", 0.0952, 0.25, 0.0696], ["Ho", "4c", 0.2116, 0.25, 0.6162], ["Ho", "4c", 0.426, 0.25, 0.8957], ["Cu", "4c", 0.3405, 0.25, 0.287], ["O", "4c", 0.3996, 0.25, 0.5806], ["O", "8d", 0.0672, 0.5073, 0.666], ["O", "8d", 0.2278, 0.004, 0.3562]]}}, "measured": ["Measured at an unlisted temperature: a = 12.182 Å, b = 5.663 Å and c = 7.134 Å (Salinas-Sanchez et al., Journal of Solid State Chemistry, 1992; COD 1006052). The relaxed volume is 1.0% smaller. In the measured cell, the relaxed fractional coordinates put every atom within 0.04 Å of its measured place."], "notes_on_the_results": {"notes": ["Relaxed BaHo₂CuO₅: space group Pnma, 36 atoms in the primitive cell, 13.53 Å³ per atom, 8.33 g/cm³", "Neighbours: Ba has 11 O at 2.59 to 3.25 Å. Ho1 has 7 O at 2.29 to 2.35 Å. Ho2 has 7 O at 2.26 to 2.36 Å and 1 Cu at 2.94 Å. Cu has 5 O (2 at 1.98, 2 at 2.02 and 1 at 2.26 Å) and 2 Ho at 2.82 and 2.94 Å [CuO₅ square pyramid]. O1 has 1 Cu at 2.26 Å, 2 Ho at 2.26 and 2.29 Å and 3 Ba (1 at 2.59 and 2 at 2.82 Å). O2 and O3 have 1 Cu at 1.98 to 2.02 Å, 3 Ho at 2.28 to 2.36 Å and 2 Ba at 2.94 to 3.25 Å. The shortest Ba–Cu distance is 3.27 Å, Ho–Ho 3.28 Å, Ba–Ho 3.54 Å and Ba–Ba 3.78 Å.", "Formation energy: −2.709 eV per atom, from bcc Ba (space group Im-3m), hcp Ho (space group P6_3/mmc), fcc Cu (space group Fm-3m) and O₂ molecules.", "Magnetism: antiferromagnetic, with no net moment. Spins are opposed in half of the Cu–Cu pairs at 5.03 Å and in all at 5.65 Å. The spins form alternating (011) layers, 4.4 Å apart. The moments within atomic spheres, whose radii are about 0.4 of each atom's shortest bond and so grow with it, are Cu ±0.55, O2 ±0.09, O3 ±0.09 μB. Ho's 4f moment is left out, since its 4f electrons are held in the core.", "This is the lowest state found from 14 collinear starts. On the structure relaxed from parallel spins, rougher runs with fewer k-points give the states these energies in meV per Cu, by the share of Cu–Cu pairs that are opposed: this order (half at 5.03 Å, half at 5.73 Å, none at 6.08 Å and all at 7.12 Å), −19.2; half at 5.03 Å, half at 5.73 Å, none at 6.08 Å and none at 7.12 Å, −19.1; none at 5.03 Å, all at 5.73 Å, all at 6.08 Å and none at 7.12 Å, −16.0; all at 5.03 Å, none at 5.73 Å, all at 6.08 Å and none at 7.12 Å, −13.3; parallel, 0. With the full k-points, and relaxed only where that promised a gain, this state lies 19.8 meV per Cu below parallel spins. Relaxing this order promised next to no gain, so its structure is the one to which the parallel start relaxed. The list leaves out further states, from −13.1 up.", "Band gap (revPBE+D3): 0.88 eV, direct. That is in the zone of the magnetic cell, which is twice as large as the crystal's primitive cell and folds its bands."]}, "run_times": {"this_calculation": ["The learned potential PET-OMat, first guess at the structure, which DFT may not use (36 atoms): 11 s on 4 vCPUs (AMD EPYC).", "Our DFT code, revPBE+D3 single point, 11 runs (36 atoms): from 26 s (24 k-points, light settings) to 1.9 min (24 k-points, spin-polarised, light settings) on 4 vCPUs (Intel Xeon), summing to 15 min.", "Our DFT code, revPBE+D3 single point, 12 runs (spin-polarised): from 18 s (72 atoms, 12 k-points, light settings) to 3.5 min (72 atoms, 48 k-points) on 16 vCPUs, summing to 9.7 min.", "Our DFT code, revPBE+D3 relaxation (36 atoms, 40 k-points, spin-polarised, 7 steps): 3.0 min on 16 vCPUs (Intel Xeon).", "Our DFT code, revPBE+D3 single point with band energies, 3 runs (72 atoms, 48 k-points, spin-polarised): from 3.5 min (bands at 28 k-points) to 13 min (bands at 20 k-points) on 16 vCPUs, summing to 22 min.", "s-dftd3, D3 dispersion energies at several volumes (36 atoms): 1 s on 4 vCPUs (AMD EPYC).", "Together these used 10 vCPU-hours."]}}